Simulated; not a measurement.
{"formula": "TlAgTeO3", "space_group": "Iba2", "property": "band gap under pressure", "method": {"name": "r²SCAN+rVV10, from cells of slightly less and more volume with the shape and atoms relaxed, at 0 K", "program": "dft", "known_error": "In our tests of r²SCAN on nine mostly stiff crystals without moments, the gap's dE/d ln V was on average 1.0 eV from the measured one and its dE/dP 7 meV per GPa, though a soft crystal's error per GPa can be many times that."}, "notes": ["Its molecules, chains or layers are only weakly bound to one another, so the modulus, and any slope per GPa, is rough.", "The slopes leave out spin–orbit coupling, which can change them.", "The remaining notes are on the crystal's structure and ground state.", "r²SCAN+rVV10 puts Cu's and Ag's filled d levels too high, so such a compound's gap is typically 0.8 to 1.5 eV too narrow, and can close.", "With spin–orbit coupling a gap in r²SCAN+rVV10 is usually too narrow, so it needn't be nearer the real one than the gap without."], "caution": "The crystal's structure or ground state is in some doubt; see the notes after the results.", "structure": {"cell": {"a": 11.119, "b": 14.885, "c": 5.036}, "sites": [["Tl", "8c", 0.1172, 0.0915, 0], ["Ag", "8c", 0.1138, 0.2385, 0.4719], ["Te", "8c", 0.133, 0.3961, 0.9539], ["O", "8c", 0.1082, 0.2721, -0.0046], ["O", "8c", 0.1532, 0.3941, 0.5825], ["O", "8c", 0.2019, 0.0995, 0.536]], "relaxed_in": "r²SCAN+rVV10", "starting_structure": "a calculated one from the Materials Project"}, "values": {"gap_slope_with_pressure_meV_per_GPa": -49.5, "gap_slope_with_log_volume_eV": 1.58, "least_direct_gap_slope_with_log_volume_eV": 1.51, "hydrostatic_bulk_modulus_GPa": 32.0}, "ground_state": {"method": "r²SCAN+rVV10", "program": "dft", "energy_above_hull_meV_per_atom": 50, "band_gap_eV": 2.56, "band_gap_with_spin_orbit_eV": 2.42, "magnetic_order": "none"}, "notes_on_the_results": {"notes": ["With 2% less and more volume (steps of 0.02 in ln V), and the shape and atoms relaxed, the pressure changes by +0.70 and −0.58 GPa, which is a bulk modulus of 32.0 GPa. Each 1% of volume changes a by 0.32%, b by 0.25% and c by 0.43%.", "The r²SCAN+rVV10 gap changes by −30 meV when squeezed and by +33 meV when stretched, so dE/d ln V is 1.58 eV and dE/dP is −49.5 meV per GPa.", "The least direct gap changes by −28 meV when squeezed and by +32 meV when stretched, so its dE/d ln V is 1.51 eV and its dE/dP is −47.3 meV per GPa.", "The remaining notes are on the crystal's structure and ground state.", "The ground state's band edges weren't searched for again with spin–orbit coupling, so its gap with that may be too wide."]}, "run_times": {"this_property": ["r²SCAN+rVV10 relaxation in a fixed cell, 6 runs (24 atoms, 96 k-points): from 15 s (1 step) to 69 s (7 steps) on 16 vCPUs, summing to 3.7 min.", "r²SCAN+rVV10 single point with band energies, 3 runs (24 atoms, 24 k-points, bands at 29 k-points): 12 to 15 s each on 16 vCPUs (AMD EPYC), summing to 42 s.", "Together these used 70 vCPU-minutes."]}}